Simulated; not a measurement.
{"formula": "Y6Cu5Au", "space_group": "Cmmm", "property": "electric field gradients and quadrupole couplings", "method": {"name": "r²SCAN", "program": "dft", "known_error": "In our tests on 74 crystals, 83 quadrupole couplings of various elements lay typically 10% from the measured ones, and within 25% four times in five, though small ones can be far off."}, "notes": ["Spin–orbit coupling is left out, which can move the gradients at and beside Au. In our tests it moved some heavy elements' by next to nothing, and Bi's in Bi₂Se₃ by over half."], "caution": "Some of these results are doubtful; see the notes after them.", "values": {"sites": null}, "structure": {"cell": {"a": 4.926, "b": 14.787, "c": 6.984}, "sites": [["Y", "4k", 0, 0, 0.2459], ["Y", "8n", 0, 0.3317, 0.2476], ["Cu", "2b", 0.5, 0, 0], ["Cu", "4i", 0, 0.1646, 0], ["Cu", "4j", 0, 0.1699, 0.5], ["Au", "2c", 0.5, 0, 0.5]], "relaxed_in": "r²SCAN", "starting_structure": "a calculated one from the Alexandria database"}, "ground_state": {"method": "r²SCAN", "program": "dft", "energy_above_hull_meV_per_atom": 23, "magnetic_order": "none"}, "notes_on_the_results": {"notes": ["The gradients are for atoms at rest. Vzz is the tensor's principal value of largest size, in 10²¹ V/m², and η its asymmetry. C_Q is the size of eQVzz/h, for ¹⁹⁷Au, which has spin 3/2 and Q = +547 mb (Stone, IAEA, INDC(NDS)-0833, 2021). A site's number counts its element's sites in the structure's order. None is given as a value, since a gradient at Au didn't settle.", "The gradient at Au didn't settle, since its Vzz of about +0.97 changes by 0.37 on a coarser mesh of k-points.", "Vzz at other sites: Y1 +1.19 (with η = 0.93, so of unsure sign), Y2 +0.65, Cu1 +1.15, Cu2 −0.15 (with η = 0.94, so of unsure sign), Cu3 −0.49. Vzz at Cu2 is unsure, since it changes much with the k-points.", "At another element's site that isn't called unsure, a coarser mesh of k-points may change the gradient by up to a quarter, or by 0.04 × 10²¹ V/m² where it is small."]}, "run_times": {"this_property": ["r²SCAN single point with electric field gradients, 2 runs (12 atoms, 800 eV cutoff): 33 s (360 k-points) and 62 s (756 k-points) on 16 vCPUs (AMD EPYC)."]}}